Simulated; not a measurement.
{"formula": "Pd5Pt5In2", "space_group": "C2/m", "property": "optical response and colour of a metal", "method": {"name": "r²SCAN", "program": "dft", "known_error": "In our tests on 21 metals, its reflectance near 633 nm missed the measured one by 4 percentage points in the median, but by 19 to 28 in copper, TiN and AuAl₂, and in an earlier test by 38 in VN."}, "notes": ["The spectrum is that of independent particles, without local fields or spin–orbit coupling. The free electrons' damping isn't calculated, but taken as 0.1 eV. The transitions between bands are smeared by 0.1 eV, and their lifetimes, which would smooth peaks and dips, are left out.", "A reflectance is a flat surface's at normal incidence, and the colour is that of its mirror reflection in daylight. They and ε are means over polarisations. The film is free-standing and has that mean ε, and the sunlight is AM1.5G. The sphere is far smaller than the wavelength, and a value for a range is a mean over photon energy.", "The lowest plasmon is taken as the first energy at which ε₁ rises through zero with an ε₂ under 2, or under 5 if that zero is sharp. The strongest peak of energy loss can lie far higher. Over 8 eV ε₁ often grazes zero, so the plasmon can be many eV wide, and another zero could have counted. Its energy hasn't been tested against measurement."], "structure": {"cell": {"a": 12.012, "b": 3.968, "c": 8.904, "beta": 117.27}, "sites": [["Pd", "2a", 0, 0, 0], ["Pd", "4i", 0.0842, 0, 0.749], ["Pd", "4i", 0.1663, 0, 0.5012], ["Pt", "2d", 0, 0.5, 0.5], ["Pt", "4i", 0.2511, 0, 0.2491], ["Pt", "4i", 0.3316, 0, 0.0005], ["In", "4i", 0.4162, 0, 0.7493]], "relaxed_in": "r²SCAN", "starting_structure": "a calculated one from the Alexandria database"}, "values": {"unscreened_plasma_energy_of_free_electrons_eV": 4.44, "least_unscreened_plasma_energy_over_polarisations_eV": 3.81, "polarisation_of_plasmon_and_onset": "in the direction in which the crystal conducts best", "lowest_plasmon_eV": 22.66, "interband_onset_eV": null, "reflectance_percent": {"450 nm": 60, "550 nm": 64, "633 nm": 66, "650 nm": 67}, "permittivity_at_633_nm": {"ε1": -11, "ε2": 20}, "interband_ε2": {"0.5 eV": 110, "0.75 eV": 65, "1 eV": 47, "1.25 eV": 34, "1.5 eV": 28, "2 eV": 19, "3 eV": 11, "5 eV": 5.2}, "plasmonic_quality_−ε1/ε2_at_633_nm": 0.56, "colour_CIELAB": {"L*": 84, "a*": 0, "b*": 4, "C*": 4}, "sunlight_absorbed_by_an_opaque_piece_percent": 31, "daylight_through_a_10_nm_film_percent": 23, "width_of_hyperbolic_range_eV": 0.0, "absorption_of_a_small_sphere_in_water_um2_per_um3": {"400 to 700 nm": 17, "700 to 1350 nm": 3.7}, "mean_interband_ε2_from_800_to_2500_nm": 51}, "ground_state": {"method": "r²SCAN", "program": "dft", "energy_above_hull_meV_per_atom": 21, "magnetic_order": "none"}, "notes_on_the_results": {"notes": ["The free electrons' plasma energy is 4.44 eV (4.9 along b, 4.5 at 12° from a and 3.8 at 15° from c). The plasmon is given for light polarised in the direction in which the crystal conducts best. That polarisation's ε₁ first rises through zero at 5.37 eV, but with an ε₂ of 5.0 that is too damped to count as a plasmon. The lowest zero that is sharp, or has little loss, is the plasmon at 22.66 eV.", "For light polarised in the direction in which the crystal conducts best, the ε₂ of the transitions between bands is already over 1 at 0.3 eV, the lowest energy that is looked at, so no onset is given. A clear window, in which it stays under 1 just above the plasmon, is looked for only where the plasmon lies under 5 eV.", "At 633 nm, depending on the polarisation, the reflectance runs from 62 to 70%, a contrast of 9 points by the unrounded values.", "The absorption of a small sphere of it in water has no strong, clear peak between 0.5 and 5 eV, but rises to 77 μm² per μm³ by 5 eV. The sphere's plasmon needs ε₁ near −3.5 and a small ε₂.", "From 6.04 eV to 8 eV, the highest that is looked at, ε₁ is negative for one polarisation and positive for another, and that is the widest of several such stretches. But to count as hyperbolic it has to be larger in size than ε₂ in both, and no such range is 0.05 eV wide. Within that stretch it comes nearest at 6.75 eV, where ε is −0.22 + 4.8i at 30° from c and 0.22 + 4.5i at 58° from a."]}, "run_times": {"this_property": ["r²SCAN single point with independent-particle optics (12 atoms, 300 k-points, 212 bands, k·p interpolation between the k-points): 53 s on 16 vCPUs (AMD EPYC)."]}}